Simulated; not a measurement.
{"formula": "Hf2ZrCo9", "space_group": "R-3m", "property": "magnetic moments under pressure", "method": {"name": "r²SCAN, from cells of slightly less and more volume with the shape and atoms relaxed, at 0 K", "program": "dft", "known_error": "In our tests of r²SCAN on three strongly magnetic metals, the net moment's fall with pressure was within 12% of the measured one in two of them, but three times too small in YFe₂, and in 29 crystals whose d ln m/d ln V was 1 or more, another meta-GGA found no magnetic order in half, and typically differed by a factor of two in the rest."}, "notes": ["The values leave out spin–orbit coupling.", "The remaining notes are on the crystal's structure and ground state.", "r²SCAN puts the magnetic metals Cr, Fe and Co too low in energy beside many of their compounds, so one that has been made can seem unstable, most of all where that element is among its competing phases.", "r²SCAN can give a metal moments that are too large, or that the real one lacks, and can choose the wrong order."], "caution": "Some of these results are doubtful; see the notes after them.", "values": {"log_moment_slope_with_log_volume": 1.2, "hydrostatic_bulk_modulus_GPa": 177}, "structure": {"cell": {"a": 4.816, "c": 23.617}, "sites": [["Hf", "6c", 0, 0, 0.1405], ["Zr", "3a", 0, 0, 0], ["Co", "3b", 0, 0, 0.5], ["Co", "6c", 0, 0, 0.3312], ["Co", "18h", 0.1674, 0.8326, 0.2496]], "relaxed_in": "r²SCAN", "starting_structure": "a calculated one from the Alexandria database"}, "ground_state": {"method": "r²SCAN", "program": "dft", "energy_above_hull_meV_per_atom": 43, "magnetic_order": "ferromagnetic"}, "notes_on_the_results": {"notes": ["With 2% less and more volume (steps of 0.02 in ln V), and the shape and atoms relaxed, in the same magnetic order, the pressure changes by +3.68 and −3.39 GPa, which is a bulk modulus of 177 GPa. Each 1% of volume changes a by 0.32% and c by 0.35%.", "The integral of the spin density's size, which is 1.42 μB per atom, changes by −2.37% when squeezed and by +2.44% when stretched, so d ln m/d ln V is 1.20. The net moment changes by −0.213 and +0.207 μB per formula unit.", "Its elastic constants didn't settle whether the structure is mechanically stable, and these results are for it with its symmetry kept."]}, "run_times": {"this_property": ["r²SCAN relaxation in a fixed cell, 5 runs (12 atoms, 500 k-points, spin-polarised): from 20 s to 52 s (both of those: 3 steps) on 16 vCPUs, summing to 2.9 min."]}}